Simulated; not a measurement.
{"formula": "Fe3Ir3Si2", "space_group": "R3m", "property": "plasma frequency and Fermi velocity", "method": {"name": "r²SCAN", "program": "The DFT code and BoltzTraP2 26.3.1", "known_error": "In our tests on 28 metals, its plasma frequencies missed the measured ones by 13% in the median and were mostly too high, most of all in the magnets Fe and FeSn, at 1.7 and 2.6 times the measured."}, "notes": ["BoltzTraP2 interpolated the bands from 512 irreducible k-points. The sums over the Fermi surface are at 300 K, without spin–orbit coupling. The plasma frequency is Drude's, unscreened. All electrons are taken to have one mean free path λ, which isn't calculated. Correlations that make electrons heavier are left out.", "These are the figures of the magnetic order that is given, and can change much with that order.", "The remaining notes are on the crystal's structure and ground state.", "r²SCAN puts the magnetic metals Cr, Fe and Co too low in energy beside many of their compounds, so one that has been made can seem unstable, most of all where that element is among its competing phases.", "r²SCAN can give a metal moments that are too large, or that the real one lacks, and can choose the wrong order."], "structure": {"cell": {"a": 4.161, "c": 20.465}, "sites": [["Fe", "3a", 0, 0, 0], ["Fe", "3a", 0, 0, 0.1196], ["Fe", "3a", 0, 0, 0.4913], ["Ir", "3a", 0, 0, 0.3681], ["Ir", "3a", 0, 0, 0.6188], ["Ir", "3a", 0, 0, 0.8714], ["Si", "3a", 0, 0, 0.2418], ["Si", "3a", 0, 0, 0.748]], "relaxed_in": "r²SCAN", "starting_structure": "a guess, made by putting other elements into another crystal's structure, and relaxing or resizing it with learned potentials"}, "values": {"plasma_frequency_eV": 4.09, "rms_fermi_velocity_1e5_m_per_s": 4.02, "resistivity_times_mean_free_path_1e-16_ohm_m2": 17.0, "lowest_plasma_frequency_eV": 3.43, "highest_plasma_frequency_eV": 4.39, "resistivity_times_mean_free_path_along_best_axis_1e-16_ohm_m2": 14.8, "resistivity_times_mean_free_path_along_worst_axis_1e-16_ohm_m2": 24.3, "spin_polarisation_of_current_percent": 87}, "ground_state": {"method": "r²SCAN", "program": "dft", "energy_above_hull_meV_per_atom": 79, "magnetic_order": "ferromagnetic"}, "notes_on_the_results": {"notes": ["The plasma frequency is 4.39 eV in the ab plane and 3.43 along c, with a root mean square of 4.09.", "The resistivity times λ is 14.8 × 10⁻¹⁶ Ω m² in the ab plane and 24.3 along c, with a harmonic mean of 17.0.", "The mean plasma frequency is 3.96 eV for the majority spin and 1.03 eV for the minority spin, which add in squares. In these sums the two spins have 0.15 and 0.36 states per eV and atom, with root-mean-square velocities of 7.12 and 1.21 × 10⁵ m/s. With one relaxation time, the current's spin polarisation is 87%, in favour of the majority spin."]}, "run_times": {"this_property": ["r²SCAN single point with band energies, 5 runs (8 atoms, 864 k-points, spin-polarised): from 23 s (bands at 98 k-points) to 64 s (bands at 320 k-points) on 16 vCPUs (Intel Xeon), summing to 3.5 min.", "BoltzTraP2, band interpolation and Boltzmann transport, 3 runs (8 atoms): from 32 s (11 bands, 98 irreducible k-points) to 38 s (12 bands, 512 irreducible k-points) on 4 vCPUs (AMD EPYC), summing to 1.8 min.", "Together these used 63 vCPU-minutes."]}}